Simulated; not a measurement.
{"what": "Decomposition of SiBr(CH3)3 in the gas", "formula": "SiC3H9Br", "about": "The first step by which one uncharged molecule falls into two, in the gas, which competes with atomic layer deposition. Routes of several steps, chains of radicals, reactions between molecules and those on surfaces weren't searched, and any of them can be far faster. The molecule is a precursor, a co-reactant or a possible by-product of a cycle that deposits a conductor, and may never have been made. Formulas show which atoms are joined, and no multiple bonds.", "method": {"program": "The DFT code, in Gaussian basis sets, with all electrons and scalar relativity (X2C), but for the values that are marked as in plane waves.", "search": "The learned potential OrbMol-v2 searched each species' shapes, conformers and spins. It also ranked the breaking of every bond outside a ring, and the usual eliminations, in which an atom or group moves through a ring of up to six to another that then leaves. It sought the saddles of up to six with low products. DFT followed the loss of each ligand from a metal, and what the potential found likeliest of the rest. Retro-ene steps, those that break two bonds of a ring, and most within one alkyl group weren't searched.", "structures": "The lowest few forms of each low spin, and the saddles, were relaxed in PBE0-D3(BJ), which also gave the harmonic vibrations. That used x2c-TZVPPall on C and H, and the energies' basis on other atoms.", "energies": "Single points on those structures, each with a search for lower electronic states, in x2c-TZVPPall (quadruple zeta from K on) with added diffuse functions, and with no counterpoise correction. Open shells are unrestricted, and so is a singlet where that lowers it. Each species has the spin that is lowest in ωB97M-V, which is the main method, and a saddle has the molecule's. ωB97M(2) is a double hybrid, which can fail badly for a partly filled d shell.", "CCSD(T)": "On restricted Hartree–Fock orbitals, in x2c-TZVPPall, plus MP2's change on going to x2c-QZVPPall with added diffuse functions. Hf to Hg instead have cc-pwCVTZ-PP and cc-pwCVQZ-PP, with core potentials. The valence is correlated, with any shells just under it. It isn't extrapolated to a complete basis.", "plane_waves": "Four functionals that are used on metals' surfaces are shown for comparison, and enter no rate. They are PAW single points on the same structures and spins, with 10 Å or more between periodic images, and cutoffs centred on 510 or 570 eV. RPBE has no dispersion, and optB88-vdW is close kin to rev-vdW-DF2, so their agreement shows little.", "thermal_terms": "An ideal gas of rigid rotors with unscaled harmonic vibrations, in one conformer. The entropy of modes under about 100 cm⁻¹ is damped by Grimme's formula. All the methods share these terms, and the spin–orbit shift.", "charges_and_bond_orders": "Intrinsic charges come from the DFT code's own form of intrinsic atomic orbitals, and bond orders are Wiberg–Mayer indices in similar orbitals.", "rates": "A channel with a saddle has transition-state theory's rate, with no tunnelling. One without is a rough ceiling, as no path was calculated: the equilibrium constant, times the rate at which its products would rejoin at every collision of hard spheres 5 Å across. That ceiling and kT/h cap every channel. A barrier to rejoining, a change of spin or the need to line up can make the real rate lower by powers of ten. Each is then slowed to 100 Pa of N2 by Lindemann and Hinshelwood's formula, with strong collisions and harmonic states. They're forward rates alone, and an error of 10 kJ/mol changes one 8-fold at 300 °C. The shared entropies' error can be tenfold too, and isn't in the spread."}, "check_against_measurements": "A check on 9 measured activation energies (of β-hydride elimination from alkyls of B, Al and Ga, and of the decay of SiH4, Si2H6 and GeH4) missed its marks, as only 5 gave a saddle in PBE0. With ωB97M-V added for such saddles, 9 of the same cases give one, and ωB97M-V is off by a mean of 10 kJ/mol (6.3%), and most on Si2H6, whose saddle lies under its products. Its changes between like molecules are 83% off, and too few are clear for a verdict. On 36 measured main-group bond enthalpies (nearly all to H, halogens or alkyls, and none of them to Ga or In), ωB97M-V is off by a mean of 10 kJ/mol (3.1%), and passes the marks that were set beforehand. Those had too few cases like this molecule's fastest channel to check it. Against 5 measured rates of silanes' and aluminium alkyls' eliminations at high pressure, the rates were off by a mean factor of 18.1 in ωB97M-V, 19.8 in PBE0-D3(BJ) and 86.0 in r²SCAN-D4. As free-energy barriers, in ωB97M-V, 8 differences between them of over 0.2 eV (0.68 on average) were 29% off, and 100% had the right sign. So ωB97M-V missed our pass mark (tenfold, with differences under 50% off and 85% right in sign). No transition metal's rate was checked, nor the slowing at low pressure.", "searched": {"starts_of_the_molecule": 16, "channels_ranked_by_the_learned_potential": 7, "saddles_sought": 4, "saddles_that_it_found": 2}, "doubts": ["Some of these results are doubtful; see the notes after them."], "channels": [{"reaction": "SiBr(CH3)3 → Si(CH2)(CH3)2 + HBr", "how": "H moves from C to Br through a ring of 4 atoms, and the bond between that Br and Si breaks", "products_less_the_molecule": {"enthalpy_at_298_K_kJ_per_mol": {"ωB97M-V": 322.8, "PBE0-D3(BJ)": 327.6, "r²SCAN-D4": 322.9, "ωB97M(2)": 324.3, "CCSD(T)": 318.3}, "agreement": "They agree on its sign, and span 9 kJ/mol, or 3% of ωB97M-V's.", "the_same_in_plane_waves": {"rev-vdW-DF2": 302.5, "r²SCAN+rVV10": 326.5, "optB88-vdW": 305.2, "RPBE": 283.2}, "PBE0-D3(BJ)_entropy_at_298_K_and_1_bar_J_per_mol_K": 150}, "saddle": {"notes": "It's the lowest of 16 tries with the learned potential, refined in PBE0-D3(BJ). It was followed downhill to both sides in PBE0-D3(BJ). In ωB97M-V's enthalpy it lies below the separate products.", "over_the_molecule": {"enthalpy_at_298_K_kJ_per_mol": {"ωB97M-V": 302.5, "PBE0-D3(BJ)": 288.4, "r²SCAN-D4": 282.5, "ωB97M(2)": 305.1, "CCSD(T)": 302.2}, "agreement": "They agree on its sign, and span 23 kJ/mol, or 7% of ωB97M-V's.", "the_same_in_plane_waves": {"rev-vdW-DF2": 264.0, "r²SCAN+rVV10": 284.1, "optB88-vdW": 267.6, "RPBE": 260.3}, "PBE0-D3(BJ)_entropy_at_298_K_and_1_bar_J_per_mol_K": 19}, "in_PBE0-D3(BJ)": {"imaginary_wavenumber_cm⁻¹": 165, "breaking": [{"bond": "C–H", "length_Å": 1.653, "PBE0_order": 0.26}, {"bond": "Si–Br", "length_Å": 3.593, "PBE0_order": 0.09}], "forming": [{"bond": "Br–H", "length_Å": 1.584, "PBE0_order": 0.64}], "atoms_Å": "C 0.000 0.000 0.000; H 0.606 0.370 -0.826; H -0.507 -0.913 -0.325; H -0.767 0.739 0.240; Si 1.052 -0.387 1.469; C 0.143 -0.957 2.974; H 0.828 -1.124 3.804; H -0.618 -0.235 3.279; H -0.364 -1.899 2.748; C 2.760 -0.523 1.344; H 2.491 -2.080 0.856; H 3.377 -0.722 2.212; H 3.293 -0.162 0.472; Br 2.293 -3.579 0.384"}}, "forward_rate_at_300_°C": {"log10_per_s_in_100_Pa_of_N2": {"ωB97M-V": -13.9, "PBE0-D3(BJ)": -12.6, "r²SCAN-D4": -12.0, "ωB97M(2)": -14.1, "CCSD(T)": -13.8}, "in_ωB97M-V": {"at_high_pressure": {"log10_per_s": -13.9, "Arrhenius_energy_kJ_per_mol": 301, "log10_of_the_prefactor_per_s": 13.6}, "log10_of_the_share_of_10_Pa_of_this_reactant_that_this_step_alone_would_split_at_equilibrium": -8.8}}}, {"reaction": "SiBr(CH3)3 → SiBr(CH3)2 + CH3", "how": "a covalent bond breaks", "products_less_the_molecule": {"enthalpy_at_298_K_kJ_per_mol": {"ωB97M-V": 394.1, "PBE0-D3(BJ)": 371.6, "r²SCAN-D4": 354.8, "ωB97M(2)": 392.8, "CCSD(T)": 384.3}, "agreement": "They agree on its sign, and span 39 kJ/mol, or 10% of ωB97M-V's.", "the_same_in_plane_waves": {"rev-vdW-DF2": 366.2, "r²SCAN+rVV10": 356.4, "optB88-vdW": 362.3, "RPBE": 334.6}, "PBE0-D3(BJ)_entropy_at_298_K_and_1_bar_J_per_mol_K": 173}, "ceiling_on_the_forward_rate_at_300_°C": {"log10_per_s_in_100_Pa_of_N2": {"ωB97M-V": -16.8, "PBE0-D3(BJ)": -14.8, "r²SCAN-D4": -13.3, "ωB97M(2)": -16.7, "CCSD(T)": -15.9}, "in_ωB97M-V": {"at_high_pressure": {"log10_per_s": -16.8, "Arrhenius_energy_kJ_per_mol": 392, "log10_of_the_prefactor_per_s": 18.9}, "log10_of_the_share_of_10_Pa_of_this_reactant_that_this_step_alone_would_split_at_equilibrium": -11.4}}}, {"reaction": "SiBr(CH3)3 → Si(CH3)3 + Br", "how": "a covalent bond breaks", "products_less_the_molecule": {"enthalpy_at_298_K_kJ_per_mol": {"ωB97M-V": 421.2, "PBE0-D3(BJ)": 411.5, "r²SCAN-D4": 410.6, "ωB97M(2)": 425.1, "CCSD(T)": 419.8}, "agreement": "They agree on its sign, and span 15 kJ/mol, or 3% of ωB97M-V's.", "the_same_in_plane_waves": {"rev-vdW-DF2": 406.7, "r²SCAN+rVV10": 413.6, "optB88-vdW": 404.0, "RPBE": 375.6}, "spin–orbit_shift_within_those_kJ_per_mol (only degenerate radicals' and atoms' first-order lowering)": -15.4, "PBE0-D3(BJ)_entropy_at_298_K_and_1_bar_J_per_mol_K": 138}, "ceiling_on_the_forward_rate_at_300_°C": {"log10_per_s_in_100_Pa_of_N2": {"ωB97M-V": -21.4, "PBE0-D3(BJ)": -20.5, "r²SCAN-D4": -20.4, "ωB97M(2)": -21.8, "CCSD(T)": -21.3}, "in_ωB97M-V": {"at_high_pressure": {"log10_per_s": -21.4, "Arrhenius_energy_kJ_per_mol": 419, "log10_of_the_prefactor_per_s": 16.8}, "log10_of_the_share_of_10_Pa_of_this_reactant_that_this_step_alone_would_split_at_equilibrium": -13.6}}}, {"reaction": "SiBr(CH3)3 → C2H6 + SiBrCH3", "how": "an elimination", "products_less_the_molecule": {"enthalpy_at_298_K_kJ_per_mol": {"ωB97M-V": 241.7, "PBE0-D3(BJ)": 250.9, "r²SCAN-D4": 259.3, "ωB97M(2)": 243.9, "CCSD(T)": 243.1}, "agreement": "They agree on its sign, and span 18 kJ/mol, or 7% of ωB97M-V's.", "the_same_in_plane_waves": {"rev-vdW-DF2": 223.9, "r²SCAN+rVV10": 261.3, "optB88-vdW": 225.1, "RPBE": 204.0}, "PBE0-D3(BJ)_entropy_at_298_K_and_1_bar_J_per_mol_K": 162}, "saddle": "In 48 tries the learned potential found no saddle that joins these, which doesn't show that there is none. It has no rate."}], "these_channels_together": {"conditions": "10 Pa of the vapour in 100 Pa of N2. In ωB97M-V at 300 °C the fastest is SiBr(CH3)3 → Si(CH2)(CH3)2 + HBr, which has the rate of its saddle. It's for single molecules, with no oligomer counted.", "fastest_of_them_at_300_°C": "the same in every method", "log10_of_the_forward_rate_per_s": {"100 °C": {"ωB97M-V": -28.6, "PBE0-D3(BJ)": -28.2, "r²SCAN-D4": -27.5, "ωB97M(2)": -29.0, "CCSD(T)": -28.6}, "200 °C": {"ωB97M-V": -19.7, "PBE0-D3(BJ)": -18.5, "r²SCAN-D4": -18.0, "ωB97M(2)": -20.0, "CCSD(T)": -19.6}, "300 °C": {"ωB97M-V": -13.9, "PBE0-D3(BJ)": -12.6, "r²SCAN-D4": -12.0, "ωB97M(2)": -14.1, "CCSD(T)": -13.8}, "400 °C": {"ωB97M-V": -9.8, "PBE0-D3(BJ)": -8.7, "r²SCAN-D4": -8.1, "ωB97M(2)": -10.0, "CCSD(T)": -9.7}}, "spread_across_methods_in_powers_of_ten": {"100 °C": 1.4, "200 °C": 2.0, "300 °C": 2.1, "400 °C": 1.9}, "°C_at_which_the_forward_rate_reaches_0.01_per_s": {"ωB97M-V": 700, "PBE0-D3(BJ)": 650, "r²SCAN-D4": 610, "ωB97M(2)": 700, "CCSD(T)": 680}, "°C_at_which_SiBr(CH3)3 → Si(CH2)(CH3)2 + HBr_alone_would_split_1%_of_10_Pa_of_its_reactant_at_equilibrium": {"ωB97M-V": 790, "PBE0-D3(BJ)": "over 800", "r²SCAN-D4": 790, "ωB97M(2)": 795, "CCSD(T)": 775}}, "species": [{"species": "SiBr(CH3)3", "spin_in_ωB97M-V": "singlet", "in_PBE0-D3(BJ)": {"bond_lengths_Å": {"C–H": [1.09], "Si–C": [1.86], "Si–Br": [2.25]}, "dipole_moment_D": 2.41, "highest_filled_level_eV": -7.91, "orbital_gap_eV": 7.57, "zero_point_energy_kJ_per_mol": 294.1, "entropy_at_298_K_J_per_mol_K": 373, "atoms_Å": "C 0.000 0.000 0.000; H 0.496 0.049 -0.971; H -0.994 -0.424 -0.147; H -0.115 1.019 0.378; Si 0.988 -1.025 1.200; C 0.120 -1.189 2.839; H 0.686 -1.831 3.517; H 0.011 -0.208 3.308; H -0.874 -1.621 2.712; C 2.720 -0.369 1.402; H 3.301 -1.008 2.068; H 2.697 0.638 1.826; H 3.233 -0.324 0.440; Br 1.158 -3.089 0.326"}}, {"species": "CH3", "spin_in_ωB97M-V": "doublet", "in_PBE0-D3(BJ)": {"bond_lengths_Å": {"C–H": [1.08]}, "atoms_Å": "C 0.000 0.000 0.000; H 0.208 0.568 0.894; H -0.318 -1.029 0.076; H 0.110 0.460 -0.970"}}, {"species": "SiBr(CH3)2", "spin_in_ωB97M-V": "doublet", "in_PBE0-D3(BJ)": {"bond_lengths_Å": {"C–H": [1.09], "Si–C": [1.87], "Si–Br": [2.24]}, "atoms_Å": "C 0.000 0.000 0.000; H -0.750 0.792 -0.080; H 0.845 0.378 0.580; H 0.349 -0.249 -1.002; Si -0.739 -1.495 0.847; C -1.391 -1.085 2.551; H -1.844 -1.959 3.019; H -0.576 -0.732 3.187; H -2.146 -0.297 2.483; Br -2.448 -2.236 -0.398"}}, {"species": "Br", "spin_in_ωB97M-V": "doublet"}, {"species": "Si(CH3)3", "spin_in_ωB97M-V": "doublet", "in_PBE0-D3(BJ)": {"bond_lengths_Å": {"C–H": [1.09, 1.1], "Si–C": [1.88]}, "atoms_Å": "C 0.000 0.000 0.000; H 1.050 0.109 0.295; H -0.268 -1.054 0.095; H -0.608 0.569 0.706; Si -0.247 0.610 -1.760; C 0.196 2.431 -1.889; H 1.249 2.584 -1.628; H -0.409 3.035 -1.211; H 0.044 2.805 -2.903; C 0.790 -0.403 -2.954; H 1.854 -0.301 -2.713; H 0.646 -0.071 -3.984; H 0.534 -1.462 -2.902"}}, {"species": "HBr", "spin_in_ωB97M-V": "singlet", "in_PBE0-D3(BJ)": {"bond_lengths_Å": {"Br–H": [1.42]}, "atoms_Å": "Br 0.000 0.000 0.000; H 1.057 0.935 -0.142"}}, {"species": "Si(CH2)(CH3)2", "spin_in_ωB97M-V": "singlet", "in_PBE0-D3(BJ)": {"bond_lengths_Å": {"C–H": [1.08, 1.09], "Si–C": [1.7, 1.86]}, "atoms_Å": "C 0.000 0.000 0.000; H 0.806 0.172 -0.703; H -0.935 -0.333 -0.435; Si 0.188 0.237 1.671; C -1.183 -0.053 2.896; H -0.898 -0.814 3.627; H -1.413 0.861 3.448; H -2.087 -0.386 2.385; C 1.784 0.809 2.439; H 2.545 0.961 1.673; H 1.643 1.749 2.978; H 2.157 0.075 3.157"}}, {"species": "C2H6", "spin_in_ωB97M-V": "singlet", "in_PBE0-D3(BJ)": {"bond_lengths_Å": {"C–H": [1.09], "C–C": [1.52]}, "atoms_Å": "C 0.000 0.000 0.000; H -0.835 0.075 -0.699; H 0.750 -0.650 -0.455; H 0.440 0.995 0.092; C -0.451 -0.534 1.348; H -0.893 -1.528 1.256; H -1.201 0.117 1.803; H 0.384 -0.609 2.047"}}, {"species": "SiBrCH3", "spin_in_ωB97M-V": "singlet", "in_PBE0-D3(BJ)": {"bond_lengths_Å": {"C–H": [1.09], "Si–C": [1.89], "Si–Br": [2.26]}, "atoms_Å": "C 0.000 0.000 0.000; H 0.585 -0.012 0.925; H 0.329 -0.859 -0.594; H -1.058 -0.122 0.244; Si 0.299 1.601 -0.955; Br 2.541 1.426 -1.200"}}], "relaxed_again_in_plane_waves": {"method": "From the same search, relaxed in rev-vdW-DF2 with the spin held, and with vibrations by finite differences. Its entropy is harmonic, at 1 bar, with softer modes raised to 50 cm⁻¹.", "species": [{"species": "SiBr(CH3)3", "in_rev-vdW-DF2": {"spin": "singlet", "entropy_at_298_K_J_per_mol_K": 377, "wavenumbers_cm⁻¹_(imaginary_as_negative)": "146 154 154 166 167 192 216 217 366 613 672 680 680 750 750 842 846 847 1241 1241 1250 1396 1404 1404 1410 1410 1423 2941 2941 2943 3015 3015 3017 3031 3032 3032"}}]}, "notes_on_the_results": {"doubts": ["The total lacks SiBr(CH3)3 → C2H6 + SiBrCH3, which has no rate but may be faster."]}, "run_times": ["search over shapes, conformers and spins, with the learned potential OrbMol-v2, 8 runs (2 to 14 atoms): 10 to 41 s each on 4 vCPUs (AMD EPYC, Intel Xeon).", "rev-vdW-DF2 relaxations and vibrations in plane waves, in the DFT code (14 atoms): 632 s on 8 vCPUs (AMD EPYC).", "single points in four functionals in plane waves, in the DFT code, 11 runs (1 to 14 atoms): 52 to 274 s each on 8 vCPUs (AMD EPYC).", "PBE0-D3(BJ) relaxations and vibrations, in the DFT code, 9 runs (1 to 14 atoms): 6 to 161 s each on 4 vCPUs (AMD EPYC).", "single points in four functionals, with PBE0's charges and bond orders, in the DFT code, 10 runs (1 to 14 atoms): 5 to 95 s each on 4 vCPUs (AMD EPYC).", "survey of the ways to fall apart, with the learned potential OrbMol-v2 (14 atoms): 44 s on 4 vCPUs (AMD EPYC).", "CCSD(T) in a triple-zeta basis, and MP2 in a quadruple-zeta one, in the DFT code, 3 runs (13 to 14 atoms): 45 to 70 s each on 16 vCPUs (AMD EPYC).", "CCSD(T) in a triple-zeta basis, and MP2 in a quadruple-zeta one, in the DFT code, 4 runs (1 to 8 atoms): 4 to 8 s each on 4 vCPUs (AMD EPYC).", "CCSD(T) in a triple-zeta basis, and MP2 in a quadruple-zeta one, in the DFT code, 3 runs (6 to 12 atoms): 24 to 144 s each on 8 vCPUs (AMD EPYC).", "search for a saddle point, with the learned potential OrbMol-v2, 4 runs (14 atoms): 101 to 267 s each on 4 vCPUs (AMD EPYC).", "PBE0-D3(BJ) saddle search and vibrations, in the DFT code (14 atoms): 295 s on 4 vCPUs (AMD EPYC)."]}